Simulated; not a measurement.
{"formula": "Mn22CoC6", "space_group": "Fm-3m", "property": "plasma frequency and Fermi velocity", "method": {"name": "r²SCAN", "program": "The DFT code and BoltzTraP2 26.3.1", "known_error": "In our tests on 28 metals, its plasma frequencies missed the measured ones by 13% in the median and were mostly too high, most of all in the magnets Fe and FeSn, at 1.7 and 2.6 times the measured."}, "notes": ["BoltzTraP2 interpolated the bands from 868 irreducible k-points. The sums over the Fermi surface are at 300 K, without spin–orbit coupling, averaged over magnetic domains. The plasma frequency is Drude's, unscreened. All electrons are taken to have one mean free path λ, which isn't calculated. Correlations that make electrons heavier are left out.", "These are the figures of the magnetic order that is given, and can change much with that order.", "The remaining notes are on the crystal's structure and ground state.", "r²SCAN puts the magnetic metals Cr, Fe and Co too low in energy beside many of their compounds, so one that has been made can seem unstable, most of all where that element is among its competing phases.", "A non-collinear magnetic order, of which none was calculated, may be lower.", "r²SCAN can give a metal moments that are too large, or that the real one lacks, and can choose the wrong order.", "r²SCAN's large moments on Mn made several metals' volumes over 5% too large in our tests."], "caution": "The crystal's structure or ground state is in some doubt; see the notes after the results.", "values": {"plasma_frequency_eV": 0.76, "rms_fermi_velocity_1e5_m_per_s": 0.71, "resistivity_times_mean_free_path_1e-16_ohm_m2": 66.6, "spin_polarisation_of_current_percent": 17}, "structure": {"cell": {"a": 10.704}, "sites": [["Mn", "8c", 0.25, 0.25, 0.25], ["Mn", "32f", 0.3831, 0.3831, 0.3831], ["Mn", "48h", 0, 0.1681, 0.1681], ["Co", "4a", 0, 0, 0], ["C", "24e", 0.2826, 0, 0]], "relaxed_in": "r²SCAN", "starting_structure": "a calculated one from the Alexandria database"}, "ground_state": {"method": "r²SCAN", "program": "dft", "energy_above_hull_meV_per_atom": 99, "magnetic_order": "ferrimagnetic", "kind_of_order_is_decided_in_this_method": false}, "notes_on_the_results": {"notes": ["The mean plasma frequency is 0.58 eV for the majority spin and 0.49 eV for the minority spin, which add in squares. In these sums the two spins have 0.24 and 0.23 states per eV and atom, with root-mean-square velocities of 0.76 and 0.65 × 10⁵ m/s. With one relaxation time, the current's spin polarisation is 17%, in favour of the majority spin.", "The remaining notes are on the crystal's structure and ground state.", "The magnetic order is undecided, since the lowest states are too close to rank with confidence.", "In its magnetic order, a distortion strains the crystal by up to 1.1% and shifts atoms by up to 0.09 Å, which is averaged out in the structure that is given."]}, "run_times": {"this_property": ["r²SCAN single point with band energies, 11 runs (29 atoms, 432 k-points, spin-polarised): from 7.4 min (bands at 112 k-points) to 16 min (bands at 217 k-points) on 16 vCPUs, summing to 2.1 h.", "BoltzTraP2, band interpolation and Boltzmann transport, 3 runs (29 atoms, 23 bands): from 6 s (112 irreducible k-points) to 12 s (868 irreducible k-points) on 4 vCPUs (AMD EPYC), summing to 27 s.", "Together these used 33 vCPU-hours."]}}